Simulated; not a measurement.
{"formula": "KMgCrF6", "space_group": "P-31c", "property": "refractive index and optical absorption", "method": {"name": "r²SCAN+U by independent particles, moved to HSE06's gap, without excitons, local fields, phonons or spin–orbit coupling", "program": "dft", "known_error": "We have no test on magnets, and in our tests on 54 other crystals with direct gaps over 1.2 eV, it missed the refractive index measured below the gap by 3% on average."}, "notes": ["In a magnet one shift for all transitions is crude, and those within an ion's own shell, which colour many such crystals, are missing.", "The onsets share the error of HSE06's gap. In our tests on 44 magnetic insulators of 3d metals, HSE06 missed the measured gap, mostly an edge of absorption, by 0.7 eV on average, and was usually too wide.", "The remaining notes are on the crystal's structure and ground state.", "In our tests on five chlorides and bromides, the gap in r²SCAN with a U was up to 1.5 eV too narrow. We have tested no fluoride, whose gap may be several eV too narrow.", "r²SCAN+U can choose the wrong magnetic order, or give one to a crystal that really has none."], "caution": "The crystal's structure or ground state is in some doubt; see the notes after the results.", "structure": {"cell": {"a": 5.21, "c": 11.436}, "sites": [["K", "2b", 0, 0, 0], ["Mg", "2c", "1/3", "2/3", 0.25], ["Cr", "2d", "2/3", "1/3", 0.25], ["F", "12i", 0.0106, 0.3778, 0.6575]], "relaxed_in": "r²SCAN+U (U = 1 eV on Cr)", "starting_structure": "a calculated one from the Alexandria database"}, "values": {"refractive_index_at_long_wavelengths": 1.4, "electronic_permittivity": 1.97, "refractive_index_at_589_nm": 1.41, "refractive_index_at_589_nm_by_polarisation": {"across c": 1.42, "along c": 1.4}, "birefringence_at_long_wavelengths": 0.014, "birefringence_at_589_nm": 0.015, "abbe_number": 80, "onset_of_direct_absorption_at_1_per_μm_eV": 6.05, "onset_above_band_gap_eV": 0.04, "onset_of_direct_absorption_at_10_per_μm_eV": 8.57, "direct_absorption_at_589_nm_per_μm": 0, "efficiency_of_an_ideal_solar_cell_0.5_μm_thick_by_direct_absorption_percent": 0.0}, "ground_state": {"method": "r²SCAN+U", "program": "dft", "energy_above_hull_meV_per_atom": 8, "magnetic_order": "ferromagnetic", "kind_of_order_is_decided_in_this_method": false}, "notes_on_the_results": {"notes": ["Every transition is moved up by 1.77 eV, which makes the least direct gap 6.01 eV, as in HSE06. That is also its band gap.", "The transition across r²SCAN+U's least direct gap, at M, is forbidden or nearly so: its Kane energy 2|p|²/m is under 0.01 eV. The first transition at that point whose mean Kane energy is 1 eV or more lies 2.82 eV higher.", "The polarisations' onsets lie close together: their spread, from where one reaches 1 per μm to where all do, is 0.02 eV.", "Up to 13 eV, the mean ε₂, smoothed by 0.1 eV, has peaks of 1.6 at 8.9 eV, 2.6 at 10.0 eV and 1.6 at 11.3 eV.", "The remaining notes are on the crystal's structure and ground state.", "The magnetic order is undecided, since the lowest states are too close to rank with confidence."]}, "run_times": {"this_property": ["HSE06 single point with band energies (18 atoms, 32 k-points, bands at 1 k-point, spin-polarised): 22 s on 16 vCPUs (AMD EPYC).", "r²SCAN+U single point with independent-particle optics (18 atoms, 196 k-points, 145 bands, k·p interpolation between the k-points, spin-polarised): 25 s on 16 vCPUs (AMD EPYC).", "r²SCAN+U single point with independent-particle optics (18 atoms, 196 k-points, 1 k-point for the optics, 43 empty bands, spin-polarised): 16 s on 16 vCPUs (AMD EPYC).", "Together these used 17 vCPU-minutes."]}}